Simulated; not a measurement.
{"formula": "Sc4ZnGa3", "space_group": "Pmm2", "property": "electric field gradients and quadrupole couplings", "method": {"name": "r²SCAN", "program": "dft", "known_error": "In our tests on 74 crystals, none a known magnet or with a U, 83 quadrupole couplings lay typically 10% from the measured ones, but small ones can be far off, and in four salts with nearly degenerate d orbitals Fe's Mössbauer splittings were mostly 1.6 to 3 times too large."}, "notes": ["The gradients are for atoms at rest. Vzz is the tensor's principal value of largest size. A coupling is the size of eQVzz/h, for the isotope's tabulated quadrupole moment Q (Stone, IAEA, INDC(NDS)-0833, 2021). A site's number counts its element's sites in the structure's order.", "The gradients are those of the magnetic state, whose order, uneven filling of the orbitals or slight distortion can give a site a gradient or an asymmetry that the structure's symmetry forbids. Where it makes a site's atoms differ, the largest is given. An NQR line leaves out the hyperfine field of that order, which would split it."], "caution": "Some of these results are doubtful; see the notes after them.", "structure": {"cell": {"a": 3.575, "b": 4.111, "c": 10.563}, "sites": [["Sc", "1a", 0, 0, 0], ["Sc", "1b", 0, 0.5, 0.3025], ["Sc", "1c", 0.5, 0, 0.5019], ["Sc", "1d", 0.5, 0.5, 0.8005], ["Zn", "1a", 0, 0, 0.7249], ["Ga", "1b", 0, 0.5, 0.5766], ["Ga", "1c", 0.5, 0, 0.2273], ["Ga", "1d", 0.5, 0.5, 0.0759]], "relaxed_in": "r²SCAN", "starting_structure": "a calculated one from the Alexandria database"}, "values": {"sites": {"Sc1": {"Vzz_1e21_V_per_m2": 0.89, "asymmetry": 0.62, "isotope": "45Sc", "quadrupole_coupling_size_MHz": 4.71, "highest_NQR_line_MHz": 0.968}, "Sc2": {"Vzz_1e21_V_per_m2": 0.85, "asymmetry": 0.41, "isotope": "45Sc", "quadrupole_coupling_size_MHz": 4.51, "highest_NQR_line_MHz": 0.949}, "Sc3": {"Vzz_1e21_V_per_m2": -0.64, "asymmetry": 0.23, "isotope": "45Sc", "quadrupole_coupling_size_MHz": 3.39, "highest_NQR_line_MHz": 0.722}, "Sc4": {"Vzz_1e21_V_per_m2": 0.42, "asymmetry": 0.01, "isotope": "45Sc", "quadrupole_coupling_size_MHz": 2.24, "highest_NQR_line_MHz": 0.479}, "Zn": {"Vzz_1e21_V_per_m2": 4.26, "asymmetry": 0.36, "isotope": "67Zn", "quadrupole_coupling_size_MHz": 12.6, "highest_NQR_line_MHz": 3.68}, "Ga1": {"Vzz_1e21_V_per_m2": 6.36, "asymmetry": 0.03, "Vzz_axis": "along a", "isotope": "69Ga", "quadrupole_coupling_size_MHz": 26.3, "highest_NQR_line_MHz": 13.2}, "Ga2": {"Vzz_1e21_V_per_m2": 3.61, "asymmetry": 0.55, "Vzz_axis": "along a", "isotope": "69Ga", "quadrupole_coupling_size_MHz": 14.9, "highest_NQR_line_MHz": 7.83}, "Ga3": {"Vzz_1e21_V_per_m2": 3.57, "asymmetry": 0.58, "Vzz_axis": "along a", "isotope": "69Ga", "quadrupole_coupling_size_MHz": 14.7, "highest_NQR_line_MHz": 7.78}}}, "ground_state": {"method": "r²SCAN", "program": "dft", "energy_above_hull_meV_per_atom": 44, "magnetic_order": "ferromagnetic", "kind_of_order_is_decided_in_this_method": false}, "notes_on_the_results": {"notes": ["By Löwdin's projections, Ga1's p orbital along the axis of Vzz holds 0.87 electrons, and the two across it 1.09 each on average; Ga2's p orbital along the axis of Vzz holds 0.86 electrons, and the two across it 0.89 each on average; Ga3's p orbital along the axis of Vzz holds 0.86 electrons, and the two across it 0.89 each on average. These counts move charge from anions to cations, so they compare only between sites with like neighbours, and to about 0.03 electron. In our tests such counts followed large changes of a gradient, but not always those of about 10%.", "At Sc1, Sc2, Sc3, Sc4 and Zn, a coarser mesh of k-points may change the gradient by up to a quarter, or by 0.04 × 10²¹ V/m² where it is small.", "The remaining notes are on the crystal's structure and ground state.", "Another structure of this formula, one from Alexandria in space group R-3m, lies 13 meV per atom below the crystal.", "The magnetic order is undecided, since the lowest states are too close to rank with confidence. DFT often gives a metal weak moments that the real one lacks, so this one's may not be real."]}, "run_times": {"this_property": ["r²SCAN single point with electric field gradients, 2 runs (8 atoms, spin-polarised): 93 s (2,550 k-points) and 1.9 min (1,200 k-points) on 16 vCPUs (AMD EPYC).", "r²SCAN single point (8 atoms, 560 k-points, spin-polarised): 48 s on 16 vCPUs (AMD EPYC).", "Together these used 68 vCPU-minutes."]}}